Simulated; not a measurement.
{"formula": "Mo5CrGa2", "space_group": "P-4m2", "property": "orbital make-up of the electronic states", "method": {"name": "r²SCAN, with Löwdin's projections of the states", "program": "our DFT code", "known_error": "In our tests on 61 crystals, our DFT code and VASP agreed within 0.05 eV on a centre and 1 point on a share nine times in ten, but another choice of orbitals often changes a share by 10 to 60% of itself, and typically moves a centre by 0.1 eV, or by 0.3 for an early metal's d and 0.7 for a metal's p."}, "notes": ["Our DFT code projects the states on free atoms' orbitals, made orthogonal by Löwdin's method, and our own script averages over energy, so counts and shares are approximate.", "A shell's centre is the mean energy of the middle 80% of its filled states, over all its element's atoms, and its marks are the means around their 10% and 90% points. Its count includes its share of the bonds, so a formally empty shell has one too.", "Energies are from the Fermi level, and states are counted down to −17 eV. A shell may have gaps between its marks, so its centre is a mean and needn't be a level. Weight in a distant band can pull a mark far out, and the centre too.", "Densities of states are of both spins, and are converged to about 5%, except beside narrow peaks and in dips. Those at the Fermi level are averaged over about 0.1 eV, so beside a steep edge they take in its tail.", "The rest of the states lies in shells that aren't named, such as most elements' outer s, or in no orbital, as between the atoms. Most metals' empty p shells aren't projected on, so their neighbours' counts and shares take in part of that weight.", "The remaining notes are on the crystal's structure and ground state.", "r²SCAN puts the magnetic metals Cr, Fe and Co too low in energy beside many of their compounds, so one that has been made can seem unstable, most of all where that element is among its competing phases.", "r²SCAN can give a metal moments that are too large, or that the real one lacks, and can choose the wrong order."], "structure": {"cell": {"a": 4.918, "c": 4.862}, "sites": [["Mo", "1a", 0, 0, 0], ["Mo", "4k", 0.2487, 0.5, 0.2462], ["Cr", "1d", 0, 0, 0.5], ["Ga", "2g", 0, 0.5, 0.7414]], "relaxed_in": "r²SCAN", "starting_structure": "a calculated one from the Open Quantum Materials Database"}, "values": {"filled_shells": {"Mo 4d": {"electrons_per_atom": 5.3, "centre_eV": -2.67, "lower_mark_eV": -5.0, "upper_mark_eV": -0.8}, "Cr 3d": {"electrons_per_atom": 5.1, "centre_eV": -2.05, "lower_mark_eV": -3.9, "upper_mark_eV": -0.6}, "Ga 4s": {"electrons_per_atom": 1.0, "centre_eV": -7.69, "lower_mark_eV": -8.7, "upper_mark_eV": -3.9}, "Ga 4p": {"electrons_per_atom": 2.3, "centre_eV": -3.41, "lower_mark_eV": -5.3, "upper_mark_eV": -1.1}}, "states_at_the_fermi_level_per_eV_per_atom": 0.45, "mean_states_per_eV_per_atom_in_ranges_from_the_fermi_level": {"−1.5 to 0 eV": 0.87, "−0.3 to 0 eV": 0.45, "0 to 0.3 eV": 0.47, "0 to 1.5 eV": 0.63}, "shares_at_the_fermi_level_percent": {"Mo 4d": 68, "Cr 3d": 20, "Ga 4p": 7, "Ga 4s": 1, "the rest": 4}, "states_at_the_fermi_level_per_eV_per_atom_of_its_element": {"Mo 4d": 0.5, "Cr 3d": 0.73, "Ga 4s": 0.011, "Ga 4p": 0.12}}, "ground_state": {"method": "r²SCAN", "program": "our DFT code", "energy_above_hull_meV_per_atom": 59, "magnetic_order": "ferromagnetic"}, "notes_on_the_results": {"notes": ["Within 1.5 eV of the Fermi level the density of states, per eV and atom and averaged over about 0.1 eV, is highest (1.37) at −0.95 eV. It stays above half of that from −1.73 to −0.73 eV, which reaches beyond those 1.5 eV. Within 1.5 eV of the Fermi level it is lowest (0.44) at −0.15 eV."]}, "run_times": {"this_property": ["Our DFT code, r²SCAN single point with density of states (8 atoms, 7×7×7 k-mesh, 14×14×14 k-mesh for the density of states, spin-polarised): 58 s on 16 vCPUs (AMD EPYC)."]}}